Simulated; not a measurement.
{"formula": "K2CdPuS4", "space_group": "P2/m", "property": "relaxed structure and formation energy", "method": {"name": "r²SCAN+rVV10", "program": "dft", "known_error": "On compounds of Pa to Cm in our tests, with or without rVV10, it missed over 50 measured formation enthalpies by 0.07 to 0.08 eV per atom and 147 volumes by 2.2% on average."}, "notes": ["A learned potential took the relaxation's first steps, and DFT finished it. No distortion of lower symmetry was looked for, except any that an order of spins or orbitals brings, so the crystal may be unstable against one.", "The values with spin–orbit coupling rest on a further run, with no atom moved and the spins started along c. All the others leave it out. With Pa to Cm we haven't tested the coupling's effect on the formation energy against measurement, and it can differ much between functionals and between programs.", "The hull is built from a list of measured and predicted phases of these elements, in the same method. Most of those were relaxed by a learned potential and then loosely by DFT, which in a few left the potential's cell as it was.", "In our tests the cohesive energies of Th to Cm missed by up to 1 eV per atom.", "The density takes Pu's mass number as 244.", "A label such as K1 counts that element's sites, in the structure's order.", "Our list of phases has no other structure of this formula, so none was compared.", "A partly filled 5f shell has several states in r²SCAN, and a calculation can end in one that is up to 0.1 eV per atom above the lowest, with another gap and another ranking of the magnetic orders.", "The moments on plutonium are the spins alone, without the orbital moment, which opposes the spin and is usually as large or larger. The real moments on plutonium, and their order, may be quite different, or they may vanish. With five 5f electrons plutonium's real moment is about 1 μB at most, and with six it is zero, so a larger spin here doesn't mean a larger real moment.", "Plutonium has no stable isotope, so this crystal is radioactive.", "r²SCAN+rVV10 can choose the wrong magnetic order, or give one to a crystal that really has none."], "caution": "Some of these results are doubtful; see the notes after them.", "structure": {"cell": {"a": 6.81, "b": 4.052, "c": 7.656, "beta": 108.49}, "sites": [["K", "1a", 0, 0, 0], ["K", "1e", 0.5, 0.5, 0], ["Cd", "1f", 0, 0.5, 0.5], ["Pu", "1g", 0.5, 0, 0.5], ["S", "2m", 0.2396, 0, 0.7001], ["S", "2n", 0.2747, 0.5, 0.2939]], "relaxed_in": "r²SCAN+rVV10", "before_relaxation": {"source": "a calculated one from the Alexandria database", "space_group": "P2/m", "cell": {"a": 6.981, "b": 4.057, "c": 7.734, "beta": 108.96}, "sites": [["K", "1a", 0, 0, 0], ["K", "1e", 0.5, 0.5, 0], ["Cd", "1f", 0, 0.5, 0.5], ["Pu", "1g", 0.5, 0, 0.5], ["S", "2m", 0.2379, 0, 0.6932], ["S", "2n", 0.2835, 0.5, 0.2942]]}}, "values": {"formation_energy_eV_per_atom": -1.474, "energy_above_hull_meV_per_atom": 22, "cohesive_energy_eV_per_atom": 3.87, "band_gap_eV": 0.55, "gap_is_direct": false, "least_direct_gap_eV": 0.8, "density_g_per_cm3": 4.67, "volume_Å3_per_atom": 25.04, "magnetic_order": "ferromagnetic", "kind_of_order_is_decided_in_this_method": false, "net_moment_μB_per_formula_unit": 4.0, "formation_energy_with_spin_orbit_eV_per_atom": -1.483, "band_gap_with_spin_orbit_eV": 0.49, "dimensions_of_bonding": 3, "is_polar": false, "nearest_neighbours_Å": {"Pu–S": 2.69, "Cd–S": 2.74, "K–S": 3.1}, "neighbours": {"K1": "6 S (4 at 3.16 and 2 at 3.21 Å) [KS₆ octahedron, angles 79 to 101°]", "K2": "6 S (2 at 3.10 and 4 at 3.15 Å) [KS₆ octahedron, angles 76 to 104°]", "Cd": "6 S (4 at 2.74 and 2 at 2.80 Å) [CdS₆ octahedron, angles 85 to 95°]", "Pu": "6 S (2 at 2.69 and 4 at 2.72 Å) [PuS₆ octahedron, angles 84 to 96°]", "S1": "1 Pu at 2.69 Å, 2 Cd at 2.74 Å and 3 K (2 at 3.15 and 1 at 3.21 Å)", "S2": "2 Pu at 2.72 Å, 1 Cd at 2.80 Å and 3 K (1 at 3.10 and 2 at 3.16 Å)"}, "shortest_distances_of_other_pairs_Å": {"K–K": 3.96, "Cd–Pu": 3.96}, "lowest_mixture_of_other_formulas": [{"formula": "K2PuS3", "space_group": "C2/m", "share_of_atoms": 0.75, "formation_energy_eV_per_atom": -1.732, "structure_is_from": "Alexandria"}, {"formula": "CdS", "space_group": "P6_3mc", "share_of_atoms": 0.25, "formation_energy_eV_per_atom": -0.786, "structure_is_from": "the Materials Project"}], "energy_above_that_mixture_meV_per_atom": 22}, "notes_on_the_results": {"notes": ["Through its 6 S, Cd shares edges with 2 Cd and 4 Pu. Through its 6 S, Pu shares edges with 4 Cd and 2 Pu. That count leaves out K.", "The formation energy is relative to bcc K, hcp Cd, distorted δ-Pu (not its usual form, antiferromagnetic in r²SCAN+rVV10, unlike the real metal) and orthorhombic S₈.", "The magnetic order is undecided, since the lowest states are too close to rank with confidence.", "The band gap is indirect, from the zone-boundary point k = (0.5, 0, −0.5) to the zone-boundary point k = (0, 0.5, 0.5). Both edges of the gap belong to the majority spin. The least direct gap within one spin lies at the zone-boundary point k = (0, 0.5, 0.5). r²SCAN puts the filled 5f levels of plutonium too high and the empty ones too low, so the real gap may be much wider than r²SCAN's. Here k is in the reciprocal axes of the conventional cell."]}, "run_times": {"relaxation_and_ground_state": ["The learned potential PET-OMat, first guess at the structure, which DFT may not use (8 atoms): 7 s on 4 vCPUs (Intel Xeon).", "r²SCAN+rVV10 single point, 5 runs (8 atoms, spin-polarised): from 22 s to 50 s (both of those: 96 k-points, light settings) on 4 vCPUs, summing to 3.1 min.", "r²SCAN+rVV10 single point, 13 runs (spin-polarised): from 10 s (16 atoms, 48 k-points, light settings) to 82 s (32 atoms, 60 k-points) on 16 vCPUs (Intel Xeon), summing to 6.9 min.", "r²SCAN+rVV10 relaxation (8 atoms, 96 k-points, spin-polarised, 7 steps): 86 s on 16 vCPUs (Intel Xeon).", "r²SCAN+rVV10 single point with band energies, 3 runs (8 atoms, 240 k-points, spin-polarised): from 25 s (bands at 10 k-points) to 42 s (bands at 52 k-points) on 16 vCPUs (Intel Xeon), summing to 1.7 min.", "r²SCAN+rVV10 single point with band energies (8 atoms, 60 k-points, bands at 18 k-points, spin-polarised): 58 s on 4 vCPUs (Intel Xeon).", "r²SCAN+rVV10+SOC single point with band energies (8 atoms, 60 k-points, bands at 18 k-points): 71 s on 16 vCPUs (Intel Xeon).", "Together these used 3.3 vCPU-hours."]}}